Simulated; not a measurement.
{"material": "amorphous SiO₂/largely crystalline HfO₂ with an oxide layer of 50% Ge and 50% V, at 3.6×10¹⁴ cations/cm²", "family": "thinner and thicker dipole layers between amorphous silica and largely crystalline hafnia", "design": {"dopant": "V", "codopant": "Ge", "share": 50, "cations": 4}, "added_cations_1e14_per_cm2": {"Ge": 1.81, "V": 1.81}, "method": "Learned potentials made this structure. NEP89 quenched the two films, and PET-MAD relaxed them, and then, with every mass set to 25 u, melted the middle of the stack at 5000 K, held it at 3200 K for 4.5 ps, cooled it to 1400 K in 9 ps and then to 100 K, and relaxed it. r²SCAN at 500 eV (PAW, Γ point, dipole correction) then relaxed it for up to 12 steps, towards 0.12 eV/Å. Atoms tagged 0 stayed where the potentials put them, and those tagged 2 moved as one body. The undoped stacks' and crystalline oxides' values were calculated beforehand in the DFT code, with the same PAW files. A threshold shift is the vacuum step of a blank, which is the same stack with a layer of HfO₂, less this stack's. The blank's layer has as many cations as this one. What HSE06 adds to the blank is taken from a blank with eight. No cell was tested for whether bonds still join the silica to the hafnia.", "check_against_measurements": "At this dose the method failed its check. With La, Al and Y, mean shifts from the blank were 0.165 V off, where predicting no shift gives 0.166, though the three came out in the measured order. From the stack with no layer, which wasn't the check's zero, they were 0.05 V off. The measured values were interpolated or scaled from other doses, and the other elements and quantities are unchecked at this one. No measured shift was compared for Ge. No measured shift was compared for V.", "limits": "There is no silicon channel, gate metal or fixed charge, and the layer was put at the interface by hand. The potentials have no explicit long-range electrostatics. PET-MAD's energies favour large dipoles more than r²SCAN's do, so it probably exaggerates differences between layers. The slab's free faces can set its gap. The melt's height is fixed by an assumed volume for each oxide, which the added thickness mostly repeats.", "note": "This is one small glass. Its step scatters from glass to glass by 0.6 to 1.2 V, depending on the layer, so only the mean of many is a prediction. A state's shares are as the DFT code divides it among the atoms, and another division would give other shares.", "zero_of_the_shifts": "The blank only adds HfO₂ to HfO₂, which should shift nothing, yet its vacuum step lies 0.21 ± 0.05 V from that of the stack with no layer, for an unknown cause. So the zero of these shifts is unsure by about that much, and those from the blank were mostly more negative than the measured ones. This layer's mean shift is negative from the blank and positive from the stack with no layer, so the calculation doesn't show which way it moves a threshold.", "threshold_shift_of_all_cells_V": {"mean": -0.14, "standard_error": 0.072, "cells": 121, "mean_from_the_stack_with_no_layer": 0.063}, "r2SCAN": {"vacuum_step_hafnia_less_silica_eV": -0.558, "slab_gap_eV": 2.686, "highest_filled_state_shares": {"O": 0.96, "Si": 0.0, "Hf": 0.04, "V": 0.0, "Ge": 0.0}, "lowest_empty_state_shares": {"O": 0.27, "Si": 0.0, "Hf": 0.03, "V": 0.7, "Ge": 0.0}, "threshold_shift_V": -0.77, "largest_force_left_eV_per_angstrom": 0.114, "dopants": {"Ge": {"effective_coordination_number": 4.34, "oxygen_bond_angstrom": 1.797, "share_of_its_oxygens_on_Si": 0.11, "share_of_its_oxygens_on_Hf": 0.78}, "V": {"effective_coordination_number": 4.03, "oxygen_bond_angstrom": 1.735, "share_of_its_oxygens_on_Si": 0.11, "share_of_its_oxygens_on_Hf": 0.78}}, "Si_O_Si_bridges": 46, "oxygens_on_one_Si": 4, "O_O_bonds": 0}, "structure_from_the_learned_potentials": {"cell_angstrom": [10.5, 10.5, 28.0], "elements": "O Si O O Si O O O Si O O O Si Si O O Si O O Si Si Si O O O O O O O Si Si O O Si O Si Si O Si O O O O O O O Si O O Si O Si O Si O Si O O O Si O O O Si O O Si Si O O O O O O Hf O O Hf O Hf O Hf O O Hf O O O O O O Hf O O Hf Hf O O Hf O Hf O O O O O O Hf Hf Hf O Hf O Hf Hf O Hf O O O O Hf O O O Hf Hf O O Hf O O O Hf O O Hf O O O Hf O O O O V V O O O Ge Ge O O O O O", "tags": "1110100111100111100000000110110111001101000010001111101001101001000010112221222212112121221121211111221121111122211211221122122112221211122212211111111111111", "positions_angstrom": [[0.289, 8.178, 12.378], [0.559, 8.791, 10.914], [5.954, 6.15, 9.107], [5.727, 4.44, 7.284], [4.24, 8.314, 11.559], [9.86, 3.636, 5.885], [4.069, 10.345, 7.623], [7.652, 7.774, 10.345], [0.97, 2.124, 11.813], [6.806, 3.79, 9.583], [5.716, 7.902, 12.234], [3.89, 1.062, 5.281], [5.192, 7.603, 6.069], [6.281, 0.985, 11.114], [0.735, 5.324, 10.203], [3.147, 5.878, 9.196], [1.581, 6.321, 9.274], [2.062, 2.992, 5.633], [9.553, 6.292, 6.042], [6.739, 4.906, 8.442], [4.602, 10.347, 6.078], [10.162, 10.208, 6.51], [0.714, 2.523, 7.821], [4.682, 3.587, 5.196], [3.867, 2.398, 7.539], [8.216, 8.057, 12.89], [2.523, 1.694, 12.001], [0.279, 1.008, 5.713], [8.86, 2.26, 8.848], [8.541, 8.661, 9.311], [3.622, 2.554, 5.92], [1.346, 7.79, 9.92], [5.578, 1.455, 12.535], [7.142, 8.451, 11.707], [6.201, 0.14, 6.245], [4.479, 6.776, 8.912], [9.714, 7.283, 13.152], [0.438, 1.786, 10.311], [4.22, 1.172, 8.565], [2.989, 0.984, 9.589], [7.399, 4.626, 5.308], [4.439, 8.884, 5.371], [8.222, 4.952, 7.756], [5.248, 6.187, 5.274], [5.486, 1.175, 9.664], [1.017, 6.368, 7.75], [5.783, 4.693, 5.692], [9.318, 7.638, 8.378], [9.793, 5.828, 12.488], [10.35, 4.758, 11.422], [4.059, 9.943, 11.595], [2.857, 0.399, 11.081], [0.095, 1.202, 12.796], [8.778, 4.847, 6.209], [6.903, 9.998, 11.357], [7.301, 9.563, 6.748], [8.658, 9.953, 5.969], [0.774, 3.674, 12.185], [3.351, 7.472, 12.567], [10.303, 7.266, 7.134], [7.623, 1.868, 11.071], [10.142, 0.188, 8.065], [4.367, 7.405, 7.439], [8.117, 3.0, 10.069], [7.586, 9.566, 8.351], [0.325, 8.695, 6.48], [10.347, 1.604, 8.832], [0.586, 2.57, 6.205], [9.054, 4.048, 10.824], [6.732, 8.081, 6.346], [9.653, 9.341, 10.294], [4.359, 7.98, 9.991], [8.592, 9.462, 20.789], [5.093, 6.739, 20.988], [1.594, 8.214, 22.374], [6.77, 0.226, 19.146], [3.335, 1.818, 22.798], [10.34, 0.377, 21.268], [5.086, 4.21, 20.792], [10.34, 5.626, 21.275], [4.992, 0.126, 17.195], [5.095, 8.213, 22.379], [3.392, 8.058, 18.147], [1.373, 8.349, 16.582], [6.841, 0.375, 21.275], [8.38, 0.234, 17.153], [6.839, 1.815, 22.803], [5.221, 2.59, 18.325], [10.343, 9.509, 22.741], [1.591, 6.739, 20.986], [6.325, 7.353, 14.921], [8.697, 4.43, 18.572], [1.59, 1.49, 20.982], [8.095, 1.891, 13.804], [8.587, 2.962, 22.379], [1.463, 9.429, 18.553], [0.022, 3.233, 18.272], [3.271, 10.497, 19.159], [4.567, 4.019, 15.488], [3.706, 8.269, 15.474], [1.587, 2.961, 22.375], [6.846, 9.509, 22.751], [3.57, 5.255, 19.133], [10.344, 5.52, 19.232], [3.342, 7.069, 22.798], [1.468, 0.518, 17.283], [1.507, 5.927, 17.165], [1.612, 4.51, 18.664], [8.411, 9.232, 18.611], [10.186, 6.957, 16.888], [10.339, 1.814, 22.799], [3.341, 5.626, 21.273], [8.592, 6.74, 20.987], [3.306, 1.491, 17.494], [10.042, 1.492, 17.514], [8.59, 1.492, 20.986], [7.782, 8.596, 15.05], [2.6, 2.821, 18.64], [3.345, 9.511, 22.75], [10.344, 7.067, 22.802], [8.148, 2.651, 17.824], [6.624, 1.408, 17.425], [5.098, 9.46, 20.793], [5.091, 1.488, 20.989], [3.429, 5.89, 15.537], [8.594, 8.213, 22.376], [6.84, 5.625, 21.276], [6.781, 5.064, 19.184], [10.284, 8.187, 18.588], [3.34, 0.376, 21.272], [6.83, 4.257, 22.753], [1.597, 9.46, 20.788], [10.269, 0.176, 19.118], [5.087, 2.963, 22.378], [5.331, 4.819, 17.06], [6.69, 8.208, 18.697], [5.066, 9.272, 18.707], [8.581, 4.212, 20.795], [6.845, 7.065, 22.804], [1.587, 4.21, 20.792], [4.604, 6.829, 14.116], [10.333, 4.257, 22.749], [3.336, 4.26, 22.75], [3.25, 2.62, 15.878], [5.058, 4.939, 13.814], [9.589, 1.12, 14.198], [2.836, 7.371, 16.583], [8.504, 8.194, 16.831], [9.693, 7.296, 14.752], [6.582, 10.164, 14.634], [6.445, 1.294, 14.071], [5.149, 4.376, 18.772], [8.968, 5.446, 16.954], [9.338, 10.028, 14.507], [1.541, 10.003, 11.138], [5.982, 2.286, 15.456], [10.254, 1.901, 15.544]]}, "structure_after_r2SCAN": {"cell_angstrom": [10.5, 10.5, 28.0], "elements": "O Si O O Si O O O Si O O O Si Si O O Si O O Si Si Si O O O O O O O Si Si O O Si O Si Si O Si O O O O O O O Si O O Si O Si O Si O Si O O O Si O O O Si O O Si Si O O O O O O Hf O O Hf O Hf O Hf O O Hf O O O O O O Hf O O Hf Hf O O Hf O Hf O O O O O O Hf Hf Hf O Hf O Hf Hf O Hf O O O O Hf O O O Hf Hf O O Hf O O O Hf O O Hf O O O Hf O O O O V V O O O Ge Ge O O O O O", "tags": "1110100111100111100000000110110111001101000010001111101001101001000010112221222212112121221121211111221121111122211211221122122112221211122212211111111111111", "positions_angstrom": [[0.129, 8.242, 12.477], [0.483, 8.76, 10.985], [5.945, 6.142, 9.11], [5.727, 4.44, 7.284], [4.142, 8.316, 11.506], [9.86, 3.636, 5.885], [4.069, 10.345, 7.623], [7.592, 7.756, 10.295], [0.844, 2.093, 11.869], [6.794, 3.773, 9.565], [5.592, 7.848, 12.135], [3.89, 1.062, 5.281], [5.192, 7.603, 6.069], [6.251, 0.979, 11.039], [0.725, 5.232, 10.181], [3.135, 5.884, 9.202], [1.554, 6.287, 9.294], [2.062, 2.992, 5.633], [9.553, 6.292, 6.042], [6.739, 4.906, 8.442], [4.602, 10.347, 6.078], [10.162, 10.208, 6.51], [0.714, 2.523, 7.821], [4.682, 3.587, 5.196], [3.867, 2.398, 7.539], [8.029, 8.016, 12.846], [2.387, 1.635, 12.069], [0.279, 1.008, 5.713], [8.86, 2.27, 8.818], [8.523, 8.648, 9.311], [3.622, 2.554, 5.92], [1.241, 7.708, 10.014], [5.419, 1.514, 12.347], [7.004, 8.418, 11.631], [6.201, 0.14, 6.245], [4.479, 6.776, 8.912], [9.532, 7.286, 13.177], [0.398, 1.774, 10.326], [4.22, 1.172, 8.565], [3.011, 1.027, 9.63], [7.399, 4.626, 5.308], [4.439, 8.884, 5.371], [8.222, 4.952, 7.756], [5.248, 6.187, 5.274], [5.526, 1.165, 9.567], [1.017, 6.368, 7.75], [5.783, 4.693, 5.692], [9.318, 7.638, 8.378], [9.743, 5.871, 12.432], [10.311, 4.749, 11.421], [3.991, 9.939, 11.585], [2.785, 0.399, 11.098], [-0.128, 1.227, 12.815], [8.778, 4.847, 6.209], [6.808, 9.978, 11.322], [7.301, 9.563, 6.748], [8.658, 9.953, 5.969], [0.692, 3.658, 12.225], [3.157, 7.512, 12.456], [10.303, 7.266, 7.134], [7.625, 1.812, 11.026], [10.142, 0.188, 8.065], [4.367, 7.405, 7.439], [8.102, 2.978, 10.053], [7.586, 9.566, 8.351], [0.325, 8.695, 6.48], [10.347, 1.604, 8.832], [0.586, 2.57, 6.205], [9.013, 4.035, 10.825], [6.732, 8.081, 6.346], [9.603, 9.325, 10.314], [4.3, 8.016, 9.934], [7.875, 9.429, 20.688], [4.375, 6.706, 20.887], [0.876, 8.181, 22.273], [6.072, 0.196, 19.044], [2.617, 1.785, 22.697], [9.622, 0.344, 21.167], [4.368, 4.177, 20.69], [9.622, 5.593, 21.174], [4.32, 0.069, 17.062], [4.377, 8.18, 22.278], [2.798, 7.95, 18.08], [0.75, 8.277, 16.593], [6.123, 0.342, 21.174], [7.705, 0.211, 17.059], [6.121, 1.782, 22.702], [4.513, 2.521, 18.231], [9.625, 9.476, 22.64], [0.873, 6.706, 20.885], [5.866, 7.376, 14.853], [7.964, 4.394, 18.466], [0.872, 1.457, 20.881], [7.748, 1.903, 13.778], [7.869, 2.929, 22.278], [0.771, 9.41, 18.472], [-0.734, 3.184, 18.34], [2.581, 10.458, 19.039], [3.957, 3.944, 15.359], [3.112, 8.239, 15.438], [0.87, 2.928, 22.274], [6.128, 9.476, 22.65], [2.861, 5.185, 19.037], [9.62, 5.568, 19.063], [2.625, 7.036, 22.697], [0.765, 0.464, 17.185], [0.884, 5.824, 17.062], [0.909, 4.454, 18.58], [7.736, 9.205, 18.516], [9.565, 6.832, 16.988], [9.622, 1.782, 22.698], [2.623, 5.593, 21.172], [7.874, 6.707, 20.886], [2.613, 1.406, 17.316], [9.337, 1.486, 17.46], [7.872, 1.459, 20.885], [7.374, 8.563, 14.936], [1.864, 2.787, 18.378], [2.627, 9.479, 22.648], [9.626, 7.034, 22.701], [7.447, 2.634, 17.667], [5.935, 1.364, 17.324], [4.38, 9.427, 20.692], [4.373, 1.455, 20.888], [2.831, 5.855, 15.441], [7.876, 8.18, 22.275], [6.122, 5.592, 21.175], [6.055, 5.02, 19.085], [9.616, 8.177, 18.596], [2.622, 0.343, 21.171], [6.113, 4.225, 22.652], [0.879, 9.428, 20.687], [9.57, 0.163, 19.026], [4.369, 2.93, 22.276], [4.64, 4.733, 16.959], [6.026, 8.181, 18.573], [4.397, 9.239, 18.606], [7.864, 4.179, 20.694], [6.127, 7.032, 22.702], [0.87, 4.177, 20.691], [4.131, 6.806, 14.127], [9.615, 4.224, 22.648], [2.618, 4.228, 22.648], [2.676, 2.488, 15.675], [4.531, 4.927, 13.748], [9.254, 1.155, 14.158], [2.222, 7.316, 16.513], [7.957, 8.169, 16.75], [9.342, 7.232, 14.761], [6.191, 10.146, 14.468], [6.087, 1.296, 13.971], [4.434, 4.308, 18.674], [8.247, 5.394, 16.842], [8.947, 10.077, 14.506], [1.488, 9.971, 11.099], [5.449, 2.24, 15.312], [9.787, 1.97, 15.532]]}, "run_times": ["melt and quench of 2 cells with the learned potential PET-MAD, 64 runs (157 atoms): 1,964 to 4,456 s each on 4 vCPUs (AMD EPYC, Intel Xeon).", "r²SCAN relaxation, 128 runs (157 atoms): 90 to 927 s each on 16 vCPUs (AMD EPYC, Intel Xeon).", "HSE06 single point, 4 runs (157 atoms): 409 to 701 s each on 16 vCPUs (AMD EPYC)."]}